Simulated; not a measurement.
{"formula": "Sc6NbIn5", "space_group": "Cmmm", "property": "Bader charges", "method": {"name": "r²SCAN, with Bader's analysis of the density", "program": "our DFT code", "known_error": "In our tests on over 100 crystals, our DFT code's and VASP's mean charges of an element differed by 0.01 e in the median, and by about 0.3 e at most, in perchlorates, where our DFT code's match a calculation with all the electrons."}, "notes": ["Sites are numbered by element in the order of the structure's list, and are given only where an element's atoms differ by 0.05 e or more.", "A Bader charge is not an oxidation state: in a salt it's usually smaller, and in an alloy it also counts how the atoms share the space.", "Our own script averages the atoms' charges, and gives any maximum of the density on a bond between two like atoms of a non-metal or metalloid to those atoms.", "Electrons between the atoms, as in an electride, count as an atom's unless the density has a maximum there."], "structure": {"cell": {"a": 5.002, "b": 15.022, "c": 7.014}, "sites": [["Sc", "4k", 0, 0, 0.247], ["Sc", "8n", 0, 0.3359, 0.2387], ["Nb", "2b", 0.5, 0, 0], ["In", "2c", 0.5, 0, 0.5], ["In", "4i", 0, 0.1559, 0], ["In", "4j", 0, 0.1701, 0.5]], "relaxed_in": "r²SCAN", "starting_structure": "a calculated one from the Alexandria database"}, "values": {"mean_charges_e": {"Sc": 1.35, "Nb": -1.16, "In": -1.39}, "charges_of_unlike_sites_e": {"In1": -1.35, "In2": -1.49, "In3": -1.3}, "mean_basin_volumes_Å3": {"Sc": 13.0, "Nb": 29.0, "In": 31.3}}, "ground_state": {"method": "r²SCAN", "program": "our DFT code", "energy_above_hull_meV_per_atom": 29, "magnetic_order": "none"}, "run_times": {"this_property": ["Our DFT code, r²SCAN single point with Bader charges (12 atoms, 320 k-points): 44 s on 4 vCPUs (AMD EPYC)."]}}